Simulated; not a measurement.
{"formula": "Ge", "space_group": "Fd-3m", "property": "a dopant's or impurity's charge states, levels and formation energy", "of": {"defect": "interstitial Cu"}, "series": ["Guests between the atoms in Ge (Fd-3m)", "Cu between the atoms in different crystals"], "results": {"r²SCAN": {"method": {"name": "r²SCAN supercell at one k-point, searched from several starting structures in PBEsol, corrected for its size, and set against HSE06's band edges, with the energies of the states that are stable or nearly so from a larger supercell of 128 atoms at four k-points", "program": "VASP 6.6.1 for the supercells and the alignment of the band edges, and our DFT code for the host's permittivities, gap in HSE06 and competing phases, with our own scripts for the search, the relaxations and the size correction", "known_error": "As it's run here, against 10 measured levels of interstitials (all in Si or Ge), this method was 0.08 eV off on average, or 7% of the gap (18% at worst), where guessing mid-gap is 27% off. Any that it didn't find in the gap (2) count as at its edge. That passed our mark. For impurities of all sorts it missed our pass mark in Ge, since it lacked over a fifth of the levels and it often mistook the change from one guest to another: 29 levels were 24% of the gap off on average, and mostly too high. The tests of the method as it's run here weren't blind: the calculation, and our rules for which values count, were refined after results on those cases had been seen, though nothing was fitted to them. Formation energies were checked only for 8 interstitial 3d metals in Si, and were 0.43 eV (16%) from measured ones on average, and mostly too low.", "formation_energies": "They are VASP's, all lowered by 0.02 eV, which is our DFT code's difference from it on single points at a charge of +1, each with its own elements. That is because VASP's PAW files here are lighter."}, "values": {"host_band_gap_in_HSE06_eV": 0.76, "stable_charges": [1, 0], "transition_levels": [{"charges": "+1/0", "rests_on": "a hydrogen-like model with r²SCAN's band mass", "above_valence_band_eV": 0.76, "below_conduction_band_eV": 0.0, "kind": "shallow donor"}], "formation_energy_with_fermi_level_at_valence_band_top_eV": {"+1": 1.51, "0": 2.27}, "formation_energy_with_fermi_level_in_mid_gap_eV": 1.89, "growth_for_these_energies": {"favours_the_defect": "most", "chemical_potentials_from_elements_at_0_K_eV": {"Cu": 0.0}, "in_equilibrium_with": ["elemental Cu"]}}, "bader_charges": {"method": "Bader's partition of r²SCAN's density in our DFT code, on VASP's structures and spins, in units of e. They are usually much smaller than formal charges.", "by_the_cell's_charge": {"+1": {"guest": 0.15, "nearest_neighbours": [{"element": "Ge", "count": 6, "mean_charge": -0.04, "in_the_perfect_crystal": 0.0}]}}}, "second_code": {"method": "Our DFT code repeated the stable states in r²SCAN as single points on VASP's structures and spins, with its own PAW files and its own energies of the elements. It then searched each for a lower electronic state, with the spin free and the atoms held. The structures, the band edges, any change in a larger supercell and any hydrogen-like estimate are taken from the first calculation, so those aren't checked.", "formation_energy_from_the_elements_in_mid_gap": {"VASP_eV": 1.91, "dft_eV": 1.89, "difference_as_percent": -1.1}, "search_by_charge": {"+1": "It found no state more than 0.05 eV lower."}}}, "HSE06": {"method": {"name": "HSE06 supercell at one k-point, with the atoms relaxed from where r²SCAN left them after a search in PBEsol, and corrected for its size, with r²SCAN's changes of energy in a larger supercell of 128 atoms at four k-points", "program": "Our DFT code, after the semilocal runs in VASP 6.6.1, with our own scripts for the search, the relaxations and the size correction", "known_error": "As it's run here, against 9 measured levels of interstitials (all in Si or Ge), this method was 0.13 eV off on average, or 12% of the gap (28% at worst), where guessing mid-gap is 26% off. Any that it didn't find in the gap (2) count as at its edge. That missed our pass mark, since it lacked over a fifth of the levels. It gave no value for 1 more. For impurities of all sorts it missed our pass mark in Ge, since it lacked over a fifth of the levels and it often mistook the change from one guest to another: 30 levels were 24% of the gap off on average, and mostly too high. The tests of the method as it's run here weren't blind: the calculation, and our rules for which values count, were refined after results on those cases had been seen, though nothing was fitted to them."}, "values": {"host_band_gap_eV": 0.76, "stable_charges": [1, 0], "transition_levels": [{"charges": "+1/0", "rests_on": "a hydrogen-like model with r²SCAN's band mass", "above_valence_band_eV": 0.76, "below_conduction_band_eV": 0.0, "kind": "shallow donor"}]}}, "DD-RSH-CAM": {"method": {"name": "DD-RSH-CAM supercell at one k-point, with the atoms relaxed from where r²SCAN left them after a search in PBEsol, and corrected for its size, with r²SCAN's changes of energy in a larger supercell of 128 atoms at four k-points", "program": "Our DFT code, after the semilocal runs in VASP 6.6.1, with our own scripts for the search, the relaxations and the size correction", "known_error": "As it's run here, against 9 measured levels of interstitials (all in Si or Ge), this method was 0.23 eV off on average, or 20% of the gap (54% at worst), and mostly too high, where guessing mid-gap is 26% off. Any that it didn't find in the gap (2) count as at its edge. That missed our pass mark, since it lacked over a fifth of the levels. It gave no value for 1 more. For impurities of all sorts it missed our pass mark in Ge, since it lacked over a fifth of the levels and it often mistook the change from one guest to another: 30 levels were 23% of the gap off on average, and mostly too high. The tests of the method as it's run here weren't blind: the calculation, and our rules for which values count, were refined after results on those cases had been seen, though nothing was fitted to them."}, "values": {"host_band_gap_eV": 0.71, "stable_charges": [1, 0], "transition_levels": [{"charges": "+1/0", "rests_on": "a hydrogen-like model with r²SCAN's band mass", "above_valence_band_eV": 0.71, "below_conduction_band_eV": 0.0, "kind": "shallow donor"}]}}}, "agreement": "The functionals r²SCAN, HSE06 and DD-RSH-CAM agree that this defect can turn positive (a donor level), and that it is stable at a charge of +1 and 0. A level counts here however deep it is, and needn't dope the crystal. The one level that can be compared is (+1/0): r²SCAN, HSE06 and DD-RSH-CAM make it shallow by the same hydrogen-like model, and differ by under 1% of the gap. These results aren't independent: the hybrids start from r²SCAN's structures and spins, or from each other's, and try no other charge, and r²SCAN takes HSE06's band edges.", "formation_energy_from_the_elements_in_mid_gap": {"about": "The guest comes from its element at 0 K, and any atom that it replaces returns to its own, so no compound limits their chemical potentials. The Fermi level is in the middle of HSE06's gap, and each method has its own lowest charge there. The elements have r²SCAN's structures and magnetic orders in each method, but for weak moments and moves worth under 0.05 eV, and any change that r²SCAN found in a larger supercell is added in each. Unless it's noted otherwise, the r²SCAN and rev-vdW-DF2 values are VASP's, shifted by our DFT code's difference from it on single points in r²SCAN. The HSE06 value comes from the same code and supercells as its levels, with no dispersion forces. The rev-vdW-DF2 value comes from single points in VASP on r²SCAN's structures and spins, at each charge within 0.5 eV of the lowest in r²SCAN. HSE06's and rev-vdW-DF2's formation energies haven't been checked against measurements.", "r²SCAN": {"program": "VASP, shifted towards our DFT code", "charge": 1, "energy_eV": 1.89}, "HSE06": {"program": "our DFT code", "charge": 1, "energy_eV": 1.7, "by_charge_with_fermi_level_at_valence_band_top_eV": {"+1": 1.32}}, "rev-vdW-DF2": {"program": "VASP, shifted towards our DFT code", "charge": 1, "energy_eV": 1.84}, "agreement": {"on_the_sign": "they agree", "spread_eV": 0.19, "spread_as_percent_of_the_mean_size": 10}}, "explaining_quantities": {"about": "These are for the first supercell, and the charges that came out stable, except those whose energy is only an estimate. Each functional relaxes from the last one's structure, and stops once it's predicted to gain under 8 meV more (16 in r²SCAN, after its first step), so distances may be a few hundredths of an Å off its own minimum, or still the last one's. One k-point can split bonds that should be equal, by as much as 6% for a soft centre in a narrow gap, and so a splitting of that size doesn't show a real distortion. A guest's move off its site may be false too. Orbitals are Kohn–Sham ones at the supercell's one k-point, which misses the band edges, and count from that functional's own valence-band top with no correction for the cell's charge, so they aren't transition levels. The nearest atoms needn't all be bonded.", "host_band_edges_on_r²SCAN's_structure_with_the_mean_potentials_aligned": {"r²SCAN": {"valence_band_top_eV": 0.0, "conduction_band_bottom_eV": 0.39}, "HSE06": {"valence_band_top_eV": -0.14, "conduction_band_bottom_eV": 0.62}}, "host_static_permittivity_in_r²SCAN_principal_values": [17.6, 17.6, 17.6], "r²SCAN": {"moments_and_shares": "within VASP's atomic spheres", "by_charge": {"+1": {"no_atom_moved_in_this_functional": true, "nearest_atoms_Å": {"Ge": [2.44, 2.45, 2.46, 2.46, 2.46, 2.47]}, "largest_move_of_a_host_atom_Å": 0.12, "the_cell's_moment_μB": 0, "highest_filled_orbital": {"eV": -0.24, "percent_on_the_guest": 2}, "lowest_empty_orbital": {"eV": 0.99, "percent_on_the_guest": 5}}}}, "HSE06": {"moments_and_shares": "Hirshfeld's and Voronoi's, in our DFT code", "by_charge": {"+1": {"nearest_atoms_Å": {"Ge": [2.45, 2.45, 2.46, 2.46, 2.47, 2.47]}, "largest_move_of_a_host_atom_Å": 0.12, "the_cell's_moment_μB": 0, "highest_filled_orbital": {"eV": -0.32, "percent_on_the_guest": 1}, "lowest_empty_orbital": {"eV": 1.33, "percent_on_the_guest": 8}}}}, "DD-RSH-CAM": {"moments_and_shares": "Hirshfeld's and Voronoi's, in our DFT code", "by_charge": {"+1": {"nearest_atoms_Å": {"Ge": [2.45, 2.46, 2.47, 2.47, 2.47, 2.48]}, "largest_move_of_a_host_atom_Å": 0.13, "the_cell's_moment_μB": 0, "highest_filled_orbital": {"eV": -0.28, "percent_on_the_guest": 1}, "lowest_empty_orbital": {"eV": 1.19, "percent_on_the_guest": 6}}}}}, "structure": {"host": {"relaxed_in": "r²SCAN", "relaxed_by": "our DFT code", "origin_choice": 2, "cell": {"a": 5.676}, "sites": [["Ge", "8a", 0.125, 0.125, 0.125]], "starting_structure": "a measured one from the Crystallography Open Database"}, "defect_in_r²SCAN": {"supercell_vectors_Å": [[8.515, -8.515, 0.0], [8.515, 0.0, 8.515], [0.0, -8.515, 8.515]], "the_16_nearest_atoms_from_the_guest_by_charge_Å": {"+1": [["Ge", -0.78, 0.76, -2.19], ["Ge", 0.73, -0.73, 2.22], ["Ge", -0.77, -2.21, 0.76], ["Ge", 2.21, 0.78, 0.75], ["Ge", -2.23, -0.76, -0.72], ["Ge", 0.74, 2.24, -0.72], ["Ge", 2.07, -2.08, -2.08], ["Ge", -2.11, 2.1, 2.11], ["Ge", 0.67, -0.68, -3.54], ["Ge", 3.55, -0.68, -0.69], ["Ge", 0.68, -3.56, -0.69], ["Ge", -0.72, 0.71, 3.57], ["Ge", -0.71, 3.58, 0.72], ["Ge", -3.59, 0.7, 0.72], ["Ge", 2.17, -2.18, 3.55], ["Ge", -2.21, 2.21, -3.52]]}}}, "notes": {"on all the methods": ["Charges from +3 to −1 were calculated, in a supercell of 54 atoms whose images lie 12.0 Å apart. There, at one mean-value k-point, away from Γ, VASP relaxed 28 defect structures with PBEsol, and then, with r²SCAN, the best at each charge that the defect held. A relaxation stops, often at its first step in the second functional, once it is predicted to gain under 4 meV more in the first or 8 meV in the second (16 after its first step), and that gain is counted. One that runs out of steps may have up to 50 meV left. The size correction (after Kumagai and Oba) uses a static permittivity of 17.6. Across a direct gap of only 0.35 eV that permittivity may be too large, and so the correction too small. Of the structures in PBEsol, 16 began from random places, at charges of +1 and 0. Where PBEsol left other forms near the best there, the lowest few were relaxed in r²SCAN too. Last, two in PBEsol began from the best structure of a nearby charge. That stage, with its finds carried to nearby charges, lowered the first supercell's own state by 0.14 eV at +1. Since the first supercell's size can decide between close structures, one more of them, at a charge of +1, was relaxed in r²SCAN in a larger one too. No clearly lower state came of that.", "Only its likeliest places and some random ones were calculated, so a lower one may have been missed.", "A guest that takes a host atom's site, and leaves that atom between the others, can count as this defect too, but the search often misses such forms. The values aren't compared with those of the two as separate defects, which may cost less.", "With so narrow a gap in r²SCAN the bands are far from parabolic, so the band mass is rough, and so is a shallow level's depth.", "Only the nearest neighbours are listed, so longer bonds may be left out.", "Every value leaves out spin–orbit coupling, which in r²SCAN narrows the host's gap by 0.09 eV (26%).", "The host was relaxed with its symmetry kept. On a coarser k-mesh that both codes took, VASP's gap with the supercell's PAW files differs from our DFT code's in HSE06 by −0.033 eV (−4.3%), and in DD-RSH-CAM by −0.028 eV (−4.0%).", "DD-RSH-CAM's share of exact exchange comes from the electronic permittivity in r²SCAN, and wasn't made self-consistent. Fitted to the screening in the random-phase approximation on r²SCAN's bands, its inverse range is 1.20 Å⁻¹.", "On r²SCAN's lattice Ge's conduction-band bottom lies at Γ in r²SCAN, and in HSE06 the valleys at Γ and L are level to within 0.01 eV. A shallow donor's estimate takes the mass at Γ, which is much lighter, so it is too shallow.", "The search can still miss a lower structure. In 91 settled defects of a random sample, twelve further random starting structures at each charge that they held lowered the least energy at some Fermi level by over 0.1 eV in 11, in r²SCAN's first supercell. The median of those falls was 0.4 eV (17% of the gap), and the largest 1.9 eV. Counting unstable charges too, 27 of 424 states fell by over 0.1 eV. This record's values include no such further random structures.", "At a charge of +1, the stage with random starts replaced the search's earlier state, for a gain of under 0.5 eV. That earlier state may not have gone on to any larger supercell or hybrid, where it could be the lower. ", "To scale any error here, 0.1 eV is 13% of this crystal's gap in HSE06. The tests and other runs of ours that the methods' notes cite mostly used earlier builds of the programs."], "on r²SCAN": ["Aligned by the mean electrostatic potential, HSE06's valence-band top lies 0.14 eV below r²SCAN's, and its conduction-band bottom 0.23 eV above r²SCAN's, whose gap is 0.39 eV with the supercell's settings. Unless it is said below, a deep level stays put while those edges move, so its depth changes by that edge's shift.", "With r²SCAN, VASP also relaxed the states that are stable or nearly so in a larger supercell, of 128 atoms whose images lie 16.1 Å apart, and corrected them likewise. That changed their energies by +0.07 eV at +1. In that cell they and the perfect crystal were last relaxed with four k-points in place of one, which by itself changed their energies by up to 0.03 eV. The results include those changes, while the structures are the first cell's. Any other charge takes the change of the nearest one that was repeated. Counting from the valence-band top, the first cell alone gave (+1/0) shallow, under 0.01 eV from the conduction-band bottom by a hydrogen-like model.", "The level (+1/0) is shallow: no deeper state of its electron was found by a search that began in PBEsol, and a hydrogen-like model with a calculated band mass of 0.047 free-electron masses binds it by under 0.01 eV.", "At a charge of +1, it has 6 Ge at 2.46 Å.", "Where Cu has a partly filled d or f shell, its levels are less sure, since r²SCAN misplaces such a shell.", "With the Fermi level at the valence-band top, the formation energy is 3.86 eV at a charge of −1. By these runs that charge is never stable, and in a larger cell the defect may not keep it.", "The chemical potentials rest on energies at 0 K in r²SCAN, by our DFT code, of the elements, the host and any competing phases, each relaxed within its symmetry and searched for lower magnetic states in small cells. Those phases were picked from lists of known and predicted crystals by earlier calculations and learned potentials' estimates, so one may have been missed. Unmeasured cells that seem to be only the host with a little of the guest weren't counted."], "on HSE06": ["Our DFT code then relaxed the perfect cell and three of the defect's structures in HSE06, on the same lattice. The perfect cell's atoms hardly moved. The valence-band top is the perfect cell's highest level, moved by HSE06's step from its k-point to the true top, and the gap of 0.8 eV is HSE06's by our DFT code.", "At each structure's end our DFT code searched for a lower electronic state, with the net spin free. The atoms were held in that search, so it can miss a state that is lower only once they have moved. For the states that count it found none more than 0.03 eV lower.", "With r²SCAN, VASP also relaxed the states that are stable or nearly so in a larger supercell, of 128 atoms whose images lie 16.1 Å apart, and corrected them likewise. That changed their energies by +0.07 eV at +1. In that cell they and the perfect crystal were last relaxed with four k-points in place of one, which by itself changed their energies by up to 0.03 eV. HSE06 wasn't run in that cell, and its energies at those charges are given the same changes. Any other charge takes the change of the nearest one that was repeated.", "As the Fermi level rises through the gap, the defect's charge goes from +1 to 0. (+1/0) is shallow: no deeper state of its electron was found, and a hydrogen-like model with a calculated band mass of 0.047 free-electron masses binds it by under 0.01 eV. No negative state was found to be stable in the gap (though the crossing (+1/−1) lies only 0.28 eV inside the conduction band).", "Counting from the valence-band top, the study from r²SCAN's energies, in the same gap, has (+1/0) shallow, under 0.01 eV from the conduction-band bottom by a hydrogen-like model.", "At a charge of +1, it has 6 Ge at 2.46 Å.", "At a charge of −1 it can rearrange, but the best such structure that was found misses being stable by 0.56 eV where it comes nearest: it has 10 Ge at 2.50 to 2.89 Å.", "The defect's own relaxation in HSE06 gained 0.00 eV at +1, 0.00 eV at 0 and 0.01 eV at −1.", "Where Cu has a partly filled d or f shell, its levels are less sure, since its starting structures and spins come from semilocal functionals, and a hybrid too can misplace such a shell.", "A shallow level's depth isn't the hybrid's own, since the model takes the mass and permittivity that the study in r²SCAN used."], "on DD-RSH-CAM": ["Our DFT code then relaxed the perfect cell and three of the defect's structures in DD-RSH-CAM, on the same lattice. The perfect cell's atoms hardly moved. The valence-band top is the perfect cell's highest level, moved by DD-RSH-CAM's step from its k-point to the true top, and the gap of 0.7 eV is DD-RSH-CAM's by our DFT code. DD-RSH-CAM's share of exact exchange falls from 100% at short range to 6% at long range, which is the inverse of the crystal's electronic permittivity, and is half way between at 0.4 Å.", "At each structure's end our DFT code searched for a lower electronic state, with the net spin free. The atoms were held in that search, so it can miss a state that is lower only once they have moved. For the states that count it found none more than 0.03 eV lower.", "With r²SCAN, VASP also relaxed the states that are stable or nearly so in a larger supercell, of 128 atoms whose images lie 16.1 Å apart, and corrected them likewise. That changed their energies by +0.07 eV at +1. In that cell they and the perfect crystal were last relaxed with four k-points in place of one, which by itself changed their energies by up to 0.03 eV. DD-RSH-CAM wasn't run in that cell, and its energies at those charges are given the same changes. Any other charge takes the change of the nearest one that was repeated.", "As the Fermi level rises through the gap, the defect's charge goes from +1 to 0. (+1/0) is shallow: no deeper state of its electron was found, and a hydrogen-like model with a calculated band mass of 0.047 free-electron masses binds it by under 0.01 eV. No negative state was found to be stable in the gap (though the crossing (+1/−1) lies only 0.20 eV inside the conduction band).", "Counting from the valence-band top, the study from r²SCAN's energies, in HSE06's gap of 0.8 eV, has (+1/0) shallow, under 0.01 eV from the conduction-band bottom by a hydrogen-like model.", "At a charge of +1, it has 6 Ge at 2.47 Å.", "At a charge of −1 it can rearrange, but the best such structure that was found misses being stable by 0.40 eV where it comes nearest: it has 10 Ge at 2.52 to 2.90 Å.", "The defect's own relaxation in DD-RSH-CAM gained 0.01 eV at +1, 0.01 eV at 0 and 0.02 eV at −1.", "Where Cu has a partly filled d or f shell, its levels are less sure, since its starting structures and spins come from semilocal functionals, and a hybrid too can misplace such a shell.", "A shallow level's depth isn't the hybrid's own, since the model takes the mass and permittivity that the study in r²SCAN used."]}, "run_times": ["HSE06 single point, with a search for lower states, in our DFT code (54 atoms): 199 s on 8 vCPUs (AMD EPYC).", "HSE06 relaxation, with a search for lower states, in our DFT code (54 atoms): 86 s on 8 vCPUs (AMD EPYC).", "HSE06 band edges of the host in our DFT code (2 atoms): 5 s on 16 vCPUs (AMD EPYC).", "HSE06 relaxation, with a search for lower states, in our DFT code, 3 runs (55 atoms): 14 to 20 s each on one H200.", "DD-RSH-CAM single point, with a search for lower states, in our DFT code (54 atoms): 235 s on 8 vCPUs (AMD EPYC).", "DD-RSH-CAM relaxation, with a search for lower states, in our DFT code (54 atoms): 99 s on 8 vCPUs (AMD EPYC).", "DD-RSH-CAM band edges of the host in our DFT code (2 atoms): 5 s on 16 vCPUs (AMD EPYC).", "DD-RSH-CAM relaxation, with a search for lower states, in our DFT code, 2 runs (55 atoms): 29 to 37 s each on one H100.", "DD-RSH-CAM relaxation, with a search for lower states, in our DFT code (55 atoms): 34 s on one H200.", "HSE06 single point of a reference in our DFT code (1 atoms): 14 s on 8 vCPUs (AMD EPYC).", "r²SCAN single point, with a search for lower states, in our DFT code, 2 runs (54 to 55 atoms): 52 to 65 s each on 8 vCPUs (AMD EPYC).", "r²SCAN single point of a reference in our DFT code (1 atoms): 4 s on 8 vCPUs (AMD EPYC)."]}